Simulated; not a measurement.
{"formula": "LuCuB5O10", "space_group": "Ibam", "property": "band gap", "method": {"name": "HSE06, without phonons or spin–orbit coupling", "program": "dft", "known_error": "In our tests on nine magnetic oxides of copper, HSE06's gap was always wider than the measured one, by 1.4 eV on average."}, "notes": ["The least direct gap is taken within one spin.", "HSE06's band edges were sought on its k-mesh, at points where the ground state's bands lie at or near their edges, and where its own levels pointed to a narrower gap. So a place that symmetry doesn't fix is usually taken from those bands, and is only rough.", "Excitations within a partly filled d shell can absorb light far below this gap.", "Coordinates of k are in the reciprocal axes of the conventional cell.", "The remaining notes are on the crystal's structure and ground state.", "r²SCAN can choose the wrong magnetic order, or give one to a crystal that really has none."], "caution": "The crystal's structure or ground state is in some doubt; see the notes after the results.", "values": {"band_gap_eV": 4.41, "gap_type": "between opposite spins", "valence_top_at": "Γ", "conduction_bottom_at": "near k = (0, 0.54, 0)", "least_direct_gap_eV": 4.61, "least_direct_gap_at": "Γ", "sizes_of_the_largest_moments_within_atomic_spheres_μB": {"Cu": 0.78}}, "structure": {"cell": {"a": 6.175, "b": 8.477, "c": 12.595}, "sites": [["Lu", "4a", 0, 0, 0.25], ["Cu", "4c", 0, 0, 0], ["B", "4b", 0.5, 0, 0.25], ["B", "16k", 0.1175, 0.3078, 0.0993], ["O", "8j", 0.1486, 0.3747, 0], ["O", "16k", 0.064, 0.1553, 0.112], ["O", "16k", 0.151, 0.4052, 0.1863]], "relaxed_in": "r²SCAN", "starting_structure": "a measured one from the Crystallography Open Database"}, "ground_state": {"method": "r²SCAN", "program": "dft", "energy_above_hull_meV_per_atom": 21, "band_gap_eV": 1.76, "magnetic_order": "ferromagnetic", "kind_of_order_is_decided_in_this_method": false}, "notes_on_the_results": {"notes": ["The valence top is in the majority spin, and the conduction bottom in the other.", "The remaining notes are on the crystal's structure and ground state.", "The crystal's relaxation began in space group Iba2 with 34 atoms in the primitive cell, and ended within 0.03 Å of the higher symmetry of space group Ibam.", "The magnetic order is undecided, since the lowest states are too close to rank with confidence.", "The gap depends on the order: in r²SCAN and on the same k-points, another state, with opposed spins and no net moment, has a gap that is 0.12 eV wider."]}, "run_times": {"this_property": ["HSE06 single point with band energies (34 atoms, 32 k-points, bands at 4 k-points, spin-polarised): 1.7 min on 16 vCPUs (AMD EPYC)."]}}